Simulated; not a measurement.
{"material": "amorphous La₀.₆Si₀.₄O₁.₇ on GaN", "family": "amorphous insulators on GaN and silicon carbide", "design": {"channel": "GaN", "host": "La", "guest": "Si", "share": 0.4, "nitrogen": 0}, "what": "one periodic stack of amorphous La₀.₆Si₀.₄O₁.₇ and GaN(0001), with two interfaces", "formula": "Ga120La24H18N120O77Si16", "method": "Quenched from the melt with the learned potential PET-MAD, and partly relaxed in r²SCAN with the channel's inner planes held. The barriers use this stack's line-up, HSE06 edges for the channel, and dielectric-dependent PBE0 edges for the vibrating glass. The channel is two mirrored halves, whose backs are capped with hydrogen and face each other across a gap.", "check_against_measurements": {"summary": "Barriers for holes were compared with 18 photoemission values from three groups, mostly of simple oxides on GaN. A change of insulator within one group's values was 0.63 eV off, against 1.03 eV for predicting no change, but among the metal oxides alone it was hardly better than predicting no change. Barriers for electrons failed the same check (1.6 eV off, no better than no change), and oxynitrides, the interface's own dipole and the other properties are unchecked.", "properties": {"barrier for holes": {"bar": "missed, with an error in a change of 0.63 eV, where 0.5 was allowed and predicting no change gives 1.03", "least_change_taken_as_resolved": "0.65 eV"}}, "failed": {"barrier for electrons": "an error in a change of 1.63 eV, against a bar of 0.50 and 1.60 for predicting no change"}}, "known_limit": "Against 12 measured cases on GaN and SiC, ten of this method's conduction edges were within about 0.8 eV, as often high as low. MgO's was about 3 eV too low, and that of an oxide of Al and Ti 1.5 eV too high. So a change in the barrier for electrons between insulators was no better than predicting none.", "caveats": ["By our own rule, a cell is partly crystallised if its cations' strongest Bragg peak is over half a perfect crystal's. Glassy ones have 0.15 to 0.4 of it, and some lie between.", "The hybrid's gaps of these glasses can miss those of real films by about 2 eV either way. Silica's is 9.9 eV against a measured 8.9 (Afanas'ev and Stesmans, 2000), and MgO's barriers on GaN are 2.3 eV for holes and 0.1 for electrons, against a measured 1.2 and 2.8 (Supardan and colleagues, 2019)."], "against_photoemission": "This very pair wasn't compared. In the check's La₂O₃ on GaN, the barrier for holes is 0.97 eV below one group's measured value. This design may miss by another amount.", "quench_ps": 13.8, "partly_crystallised": false, "strongest_bragg_peak_of_the_cations": 0.292, "barriers_ev": {"electrons": 2.662, "holes": 0.694}, "r2scan_gap_at_one_k_point_ev": 2.388, "largest_force_left_ev_angstrom": 0.097, "structure_from_learned_potential": {"lattice_angstrom": [[9.567, 5.524, 0.0], [-9.567, 5.524, 0.0], [0.0, 0.0, 46.98]], "sites_fractional": [["Ga", 0.0036, 0.5049, 0.59], ["Ga", 0.1683, 0.8378, 0.5932], ["Ga", 0.9999, 0.0025, 0.5955], ["Ga", 0.1653, 0.331, 0.5968], ["Ga", 0.3182, 0.6555, 0.5991], ["Ga", 0.3308, 0.1681, 0.5937], ["Ga", 0.4927, 0.5006, 0.6003], ["Ga", 0.6674, 0.8396, 0.5989], ["Ga", 0.4974, 0.0006, 0.5971], ["Ga", 0.6603, 0.3296, 0.5993], ["Ga", 0.8403, 0.6738, 0.5978], ["Ga", 0.8335, 0.1744, 0.5983], ["N", 0.1659, 0.6711, 0.5809], ["N", 0.3356, 0.0025, 0.5818], ["N", 0.1648, 0.1664, 0.5818], ["N", 0.3311, 0.4988, 0.5838], ["N", 0.4922, 0.8283, 0.5862], ["N", 0.5008, 0.3403, 0.5841], ["N", 0.6665, 0.6675, 0.5868], ["N", 0.8334, 0.0065, 0.5841], ["N", 0.6636, 0.167, 0.5837], ["N", 0.8302, 0.4993, 0.5861], ["N", 0.999, 0.8351, 0.5816], ["N", 0.0005, 0.3366, 0.5827], ["Ga", 0.1685, 0.6683, 0.54], ["Ga", 0.3346, 0.0007, 0.5408], ["Ga", 0.1662, 0.1665, 0.5409], ["Ga", 0.3336, 0.4999, 0.5423], ["Ga", 0.4988, 0.8324, 0.543], ["Ga", 0.5006, 0.3354, 0.5423], ["Ga", 0.6658, 0.6666, 0.5432], ["Ga", 0.8331, 0.0008, 0.5422], ["Ga", 0.6662, 0.1667, 0.5422], ["Ga", 0.831, 0.4996, 0.5418], ["Ga", 0.9996, 0.8337, 0.5408], ["Ga", 0.0, 0.3318, 0.541], ["N", 0.0, 0.5, 0.5283], ["N", 0.1667, 0.8333, 0.5283], ["N", 0.0, 0.0, 0.5283], ["N", 0.1667, 0.3333, 0.5283], ["N", 0.3333, 0.6667, 0.5283], ["N", 0.3333, 0.1667, 0.5283], ["N", 0.5, 0.5, 0.5283], ["N", 0.6667, 0.8333, 0.5283], ["N", 0.5, 0.0, 0.5283], ["N", 0.6667, 0.3333, 0.5283], ["N", 0.8333, 0.6667, 0.5283], ["N", 0.8333, 0.1667, 0.5283], ["Ga", 0.0, 0.5, 0.4867], ["Ga", 0.1667, 0.8333, 0.4867], ["Ga", 0.0, 0.0, 0.4867], ["Ga", 0.1667, 0.3333, 0.4867], ["Ga", 0.3333, 0.6667, 0.4867], ["Ga", 0.3333, 0.1667, 0.4867], ["Ga", 0.5, 0.5, 0.4867], ["Ga", 0.6667, 0.8333, 0.4867], ["Ga", 0.5, 0.0, 0.4867], ["Ga", 0.6667, 0.3333, 0.4867], ["Ga", 0.8333, 0.6667, 0.4867], ["Ga", 0.8333, 0.1667, 0.4867], ["N", 0.1667, 0.6667, 0.473], ["N", 0.3333, 1.0, 0.473], ["N", 0.1667, 0.1667, 0.473], ["N", 0.3333, 0.5, 0.473], ["N", 0.5, 0.8333, 0.473], ["N", 0.5, 0.3333, 0.473], ["N", 0.6667, 0.6667, 0.473], ["N", 0.8333, 1.0, 0.473], ["N", 0.6667, 0.1667, 0.473], ["N", 0.8333, 0.5, 0.473], ["N", 0.0, 0.8333, 0.473], ["N", 1.0, 0.3333, 0.473], ["Ga", 0.1667, 0.6667, 0.4314], ["Ga", 0.3333, 1.0, 0.4314], ["Ga", 0.1667, 0.1667, 0.4314], ["Ga", 0.3333, 0.5, 0.4314], ["Ga", 0.5, 0.8333, 0.4314], ["Ga", 0.5, 0.3333, 0.4314], ["Ga", 0.6667, 0.6667, 0.4314], ["Ga", 0.8333, 1.0, 0.4314], ["Ga", 0.6667, 0.1667, 0.4314], ["Ga", 0.8333, 0.5, 0.4314], ["Ga", 0.0, 0.8333, 0.4314], ["Ga", 1.0, 0.3333, 0.4314], ["N", 0.0, 0.5, 0.4177], ["N", 0.1667, 0.8333, 0.4177], ["N", 0.0, 0.0, 0.4177], ["N", 0.1667, 0.3333, 0.4177], ["N", 0.3333, 0.6667, 0.4177], ["N", 0.3333, 0.1667, 0.4177], ["N", 0.5, 0.5, 0.4177], ["N", 0.6667, 0.8333, 0.4177], ["N", 0.5, 0.0, 0.4177], ["N", 0.6667, 0.3333, 0.4177], ["N", 0.8333, 0.6667, 0.4177], ["N", 0.8333, 0.1667, 0.4177], ["Ga", 0.0, 0.5, 0.3761], ["Ga", 0.1667, 0.8333, 0.3761], ["Ga", 0.0, 0.0, 0.3761], ["Ga", 0.1667, 0.3333, 0.3761], ["Ga", 0.3333, 0.6667, 0.3761], ["Ga", 0.3333, 0.1667, 0.3761], ["Ga", 0.5, 0.5, 0.3761], ["Ga", 0.6667, 0.8333, 0.3761], ["Ga", 0.5, 0.0, 0.3761], ["Ga", 0.6667, 0.3333, 0.3761], ["Ga", 0.8333, 0.6667, 0.3761], ["Ga", 0.8333, 0.1667, 0.3761], ["N", 0.1667, 0.6667, 0.3625], ["N", 0.3333, 1.0, 0.3625], ["N", 0.1667, 0.1667, 0.3625], ["N", 0.3333, 0.5, 0.3625], ["N", 0.5, 0.8333, 0.3625], ["N", 0.5, 0.3333, 0.3625], ["N", 0.6667, 0.6667, 0.3625], ["N", 0.8333, 1.0, 0.3625], ["N", 0.6667, 0.1667, 0.3625], ["N", 0.8333, 0.5, 0.3625], ["N", 0.0, 0.8333, 0.3625], ["N", 1.0, 0.3333, 0.3625], ["H", 0.3333, 1.0, 0.3408], ["H", 0.1667, 0.1667, 0.3408], ["H", 0.3333, 0.5, 0.3408], ["H", 0.5, 0.8333, 0.3408], ["H", 0.6667, 0.6667, 0.3408], ["H", 0.6667, 0.1667, 0.3408], ["H", 0.8333, 0.5, 0.3408], ["H", 0.0, 0.8333, 0.3408], ["H", 1.0, 0.3333, 0.3408], ["Ga", 0.0046, 0.5012, 0.0041], ["Ga", 0.1668, 0.8271, 0.0003], ["Ga", 0.0081, 0.0002, 0.0014], ["Ga", 0.1721, 0.332, 0.0008], ["Ga", 0.3335, 0.6602, 0.0016], ["Ga", 0.338, 0.1647, 0.0041], ["Ga", 0.5048, 0.4946, 0.9972], ["Ga", 0.6727, 0.8392, 0.0005], ["Ga", 0.5017, 0.9984, 0.0013], ["Ga", 0.6787, 0.3357, 0.9999], ["Ga", 0.8358, 0.6715, 0.9957], ["Ga", 0.8401, 0.1701, 0.0035], ["N", 0.1702, 0.6657, 0.0157], ["N", 0.3334, 0.994, 0.0139], ["N", 0.1711, 0.1661, 0.0157], ["N", 0.3407, 0.4963, 0.0133], ["N", 0.5012, 0.8303, 0.0135], ["N", 0.5098, 0.3321, 0.0133], ["N", 0.6685, 0.668, 0.0117], ["N", 0.8414, 0.0026, 0.0141], ["N", 0.6698, 0.1665, 0.0142], ["N", 0.8375, 0.5059, 0.0129], ["N", 0.0019, 0.8309, 0.0131], ["N", 0.0084, 0.3364, 0.0152], ["Ga", 0.1675, 0.6672, 0.0565], ["Ga", 0.3328, 0.9982, 0.0557], ["Ga", 0.1665, 0.1666, 0.0564], ["Ga", 0.3348, 0.4992, 0.055], ["Ga", 0.5002, 0.8326, 0.0554], ["Ga", 0.5021, 0.3345, 0.0553], ["Ga", 0.667, 0.6663, 0.0541], ["Ga", 0.8345, 0.9998, 0.0558], ["Ga", 0.6666, 0.1671, 0.0558], ["Ga", 0.8332, 0.5017, 0.0551], ["Ga", 0.9996, 0.8321, 0.0549], ["Ga", 0.002, 0.334, 0.0564], ["N", 0.0, 0.5, 0.0689], ["N", 0.1667, 0.8333, 0.0689], ["N", 0.0, 0.0, 0.0689], ["N", 0.1667, 0.3333, 0.0689], ["N", 0.3333, 0.6667, 0.0689], ["N", 0.3333, 0.1667, 0.0689], ["N", 0.5, 0.5, 0.0689], ["N", 0.6667, 0.8333, 0.0689], ["N", 0.5, 0.0, 0.0689], ["N", 0.6667, 0.3333, 0.0689], ["N", 0.8333, 0.6667, 0.0689], ["N", 0.8333, 0.1667, 0.0689], ["Ga", 0.0, 0.5, 0.1106], ["Ga", 0.1667, 0.8333, 0.1106], ["Ga", 0.0, 0.0, 0.1106], ["Ga", 0.1667, 0.3333, 0.1106], ["Ga", 0.3333, 0.6667, 0.1106], ["Ga", 0.3333, 0.1667, 0.1106], ["Ga", 0.5, 0.5, 0.1106], ["Ga", 0.6667, 0.8333, 0.1106], ["Ga", 0.5, 0.0, 0.1106], ["Ga", 0.6667, 0.3333, 0.1106], ["Ga", 0.8333, 0.6667, 0.1106], ["Ga", 0.8333, 0.1667, 0.1106], ["N", 0.1667, 0.6667, 0.1242], ["N", 0.3333, 1.0, 0.1242], ["N", 0.1667, 0.1667, 0.1242], ["N", 0.3333, 0.5, 0.1242], ["N", 0.5, 0.8333, 0.1242], ["N", 0.5, 0.3333, 0.1242], ["N", 0.6667, 0.6667, 0.1242], ["N", 0.8333, 1.0, 0.1242], ["N", 0.6667, 0.1667, 0.1242], ["N", 0.8333, 0.5, 0.1242], ["N", 0.0, 0.8333, 0.1242], ["N", 1.0, 0.3333, 0.1242], ["Ga", 0.1667, 0.6667, 0.1658], ["Ga", 0.3333, 1.0, 0.1658], ["Ga", 0.1667, 0.1667, 0.1658], ["Ga", 0.3333, 0.5, 0.1658], ["Ga", 0.5, 0.8333, 0.1658], ["Ga", 0.5, 0.3333, 0.1658], ["Ga", 0.6667, 0.6667, 0.1658], ["Ga", 0.8333, 1.0, 0.1658], ["Ga", 0.6667, 0.1667, 0.1658], ["Ga", 0.8333, 0.5, 0.1658], ["Ga", 0.0, 0.8333, 0.1658], ["Ga", 1.0, 0.3333, 0.1658], ["N", 0.0, 0.5, 0.1795], ["N", 0.1667, 0.8333, 0.1795], ["N", 0.0, 0.0, 0.1795], ["N", 0.1667, 0.3333, 0.1795], ["N", 0.3333, 0.6667, 0.1795], ["N", 0.3333, 0.1667, 0.1795], ["N", 0.5, 0.5, 0.1795], ["N", 0.6667, 0.8333, 0.1795], ["N", 0.5, 0.0, 0.1795], ["N", 0.6667, 0.3333, 0.1795], ["N", 0.8333, 0.6667, 0.1795], ["N", 0.8333, 0.1667, 0.1795], ["Ga", 0.0, 0.5, 0.2211], ["Ga", 0.1667, 0.8333, 0.2211], ["Ga", 0.0, 0.0, 0.2211], ["Ga", 0.1667, 0.3333, 0.2211], ["Ga", 0.3333, 0.6667, 0.2211], ["Ga", 0.3333, 0.1667, 0.2211], ["Ga", 0.5, 0.5, 0.2211], ["Ga", 0.6667, 0.8333, 0.2211], ["Ga", 0.5, 0.0, 0.2211], ["Ga", 0.6667, 0.3333, 0.2211], ["Ga", 0.8333, 0.6667, 0.2211], ["Ga", 0.8333, 0.1667, 0.2211], ["N", 0.1667, 0.6667, 0.2348], ["N", 0.3333, 1.0, 0.2348], ["N", 0.1667, 0.1667, 0.2348], ["N", 0.3333, 0.5, 0.2348], ["N", 0.5, 0.8333, 0.2348], ["N", 0.5, 0.3333, 0.2348], ["N", 0.6667, 0.6667, 0.2348], ["N", 0.8333, 1.0, 0.2348], ["N", 0.6667, 0.1667, 0.2348], ["N", 0.8333, 0.5, 0.2348], ["N", 0.0, 0.8333, 0.2348], ["N", 1.0, 0.3333, 0.2348], ["H", 0.3333, 1.0, 0.2565], ["H", 0.1667, 0.1667, 0.2565], ["H", 0.3333, 0.5, 0.2565], ["H", 0.5, 0.8333, 0.2565], ["H", 0.6667, 0.6667, 0.2565], ["H", 0.6667, 0.1667, 0.2565], ["H", 0.8333, 0.5, 0.2565], ["H", 0.0, 0.8333, 0.2565], ["H", 1.0, 0.3333, 0.2565], ["O", 0.0824, 0.8994, 0.6796], ["Si", 0.9503, 0.5776, 0.7031], ["O", 0.362, 0.9033, 0.7133], ["O", 0.0406, 0.9252, 0.8827], ["O", 0.0759, 0.6266, 0.6801], ["O", 0.93, 0.0972, 0.8769], ["O", 0.7274, 0.3452, 0.9589], ["O", 0.6155, 0.3004, 0.6382], ["O", 0.1542, 0.1583, 0.7199], ["O", 0.9837, 0.1453, 0.7779], ["O", 0.7232, 0.8519, 0.7707], ["O", 0.1675, 0.7043, 0.806], ["O", 0.4381, 0.2632, 0.7367], ["La", 0.9745, 0.741, 0.917], ["O", 0.1593, 0.4202, 0.7685], ["Si", 0.7878, 0.2891, 0.817], ["O", 0.753, 0.4142, 0.8125], ["O", 0.9711, 0.9016, 0.7474], ["La", 0.961, 0.5669, 0.778], ["O", 0.2273, 0.6011, 0.6336], ["O", 0.3219, 0.1579, 0.9646], ["Si", 0.1884, 0.1638, 0.9516], ["O", 0.0026, 0.4943, 0.9615], ["O", 0.51, 0.0024, 0.9623], ["La", 0.0329, 0.3921, 0.6625], ["Si", 0.8688, 0.3444, 0.9479], ["La", 0.2044, 0.9832, 0.7328], ["O", 0.2187, 0.595, 0.8509], ["O", 0.5154, 0.5001, 0.6945], ["O", 0.1447, 0.7706, 0.962], ["O", 0.5082, 0.5956, 0.7635], ["La", 0.4169, 0.9296, 0.8116], ["La", 0.5112, 0.2682, 0.9315], ["O", 0.1393, 0.0978, 0.829], ["La", 0.7716, 0.6894, 0.7423], ["O", 0.7627, 0.8604, 0.7022], ["O", 0.0098, 0.6628, 0.7331], ["Si", 0.2649, 0.1445, 0.8065], ["O", 0.8326, 0.849, 0.8464], ["La", 0.6549, 0.1189, 0.8743], ["O", 0.4577, 0.1041, 0.8957], ["Si", 0.1454, 0.6896, 0.8404], ["O", 0.5225, 0.5155, 0.8425], ["La", 0.7718, 0.6011, 0.8453], ["O", 0.5265, 0.9161, 0.8551], ["O", 0.2565, 0.4154, 0.6841], ["Si", 0.0404, 0.3012, 0.7888], ["La", 0.906, 0.0865, 0.9291], ["O", 0.1474, 0.6438, 0.9161], ["Si", 0.5542, 0.7598, 0.77], ["O", 0.3363, 0.3, 0.7916], ["La", 0.3435, 0.5104, 0.8117], ["O", 0.8966, 0.3236, 0.9154], ["O", 0.2749, 0.3519, 0.8631], ["La", 0.55, 0.2767, 0.7789], ["O", 0.8652, 0.2143, 0.9651], ["O", 0.019, 0.9778, 0.634], ["O", 0.4482, 0.5907, 0.8899], ["O", 0.8311, 0.6926, 0.9573], ["La", 0.1645, 0.1609, 0.6687], ["O", 0.8525, 0.2963, 0.848], ["O", 0.3932, 0.1424, 0.8241], ["O", 0.3353, 0.1564, 0.6327], ["Si", 0.4703, 0.1595, 0.6474], ["La", 0.3702, 0.7596, 0.8868], ["O", 0.2087, 0.0219, 0.7826], ["La", 0.2684, 0.1097, 0.8721], ["O", 0.4712, 0.5085, 0.6404], ["O", 0.0426, 0.0193, 0.9616], ["O", 0.8329, 0.2177, 0.6358], ["O", 0.4998, 0.8222, 0.745], ["La", 0.6236, 0.6567, 0.9274], ["O", 0.8637, 0.6929, 0.7943], ["Si", 0.9004, 0.9347, 0.8752], ["O", 0.1646, 0.29, 0.9624], ["La", 0.9465, 0.9303, 0.7992], ["O", 0.4408, 0.1562, 0.6807], ["O", 0.475, 0.7545, 0.7995], ["O", 0.8807, 0.407, 0.7027], ["O", 0.8097, 0.8684, 0.9049], ["Si", 0.4115, 0.5248, 0.6719], ["La", 0.3031, 0.7852, 0.668], ["Si", 0.0392, 0.8502, 0.6471], ["O", 0.679, 0.044, 0.9197], ["O", 0.1321, 0.2885, 0.634], ["La", 0.065, 0.3587, 0.8689], ["O", 0.246, 0.8449, 0.8539], ["La", 0.7096, 0.7082, 0.6674], ["O", 0.8991, 0.3205, 0.7904], ["Si", 0.4355, 0.4587, 0.8724], ["O", 0.6453, 0.1436, 0.8137], ["O", 0.1996, 0.1675, 0.9178], ["Si", 0.1585, 0.6384, 0.95], ["Si", 0.4994, 0.9627, 0.7338], ["O", 0.2775, 0.6185, 0.9644], ["O", 0.471, 0.0353, 0.7617], ["O", 0.4853, 0.0208, 0.6377], ["La", 0.7185, 0.04, 0.6688], ["O", 0.8916, 0.7085, 0.6371], ["O", 0.9887, 0.6164, 0.852], ["Si", 0.5836, 0.933, 0.944], ["O", 0.485, 0.7862, 0.9292], ["O", 0.6937, 0.8989, 0.9621], ["La", 0.3217, 0.3839, 0.7355], ["O", 0.4517, 0.6864, 0.6753], ["O", 0.5178, 0.4688, 0.959], ["La", 0.9005, 0.0581, 0.7303], ["O", 0.9474, 0.1656, 0.6847], ["O", 0.1668, 0.8392, 0.6325], ["O", 0.6446, 0.0685, 0.7172], ["O", 0.7728, 0.6036, 0.8964], ["O", 0.6892, 0.8677, 0.6373], ["O", 0.815, 0.5987, 0.6958], ["La", 0.6301, 0.3457, 0.7047], ["O", 0.4883, 0.3722, 0.8915], ["O", 0.7215, 0.451, 0.7512], ["O", 0.1017, 0.3389, 0.8206]]}, "structure_after_r2scan": {"lattice_angstrom": [[9.567, 5.524, 0.0], [-9.567, 5.524, 0.0], [0.0, 0.0, 46.98]], "sites_fractional": [["Ga", 0.0182, 0.5103, 0.5967], ["Ga", 0.1657, 0.8381, 0.5924], ["Ga", 0.9966, 0.0007, 0.5954], ["Ga", 0.1583, 0.3268, 0.5977], ["Ga", 0.3083, 0.6512, 0.5973], ["Ga", 0.3288, 0.1681, 0.5936], ["Ga", 0.4893, 0.498, 0.6006], ["Ga", 0.6639, 0.8364, 0.5986], ["Ga", 0.4941, 0.999, 0.5971], ["Ga", 0.6612, 0.329, 0.5996], ["Ga", 0.8371, 0.6686, 0.5972], ["Ga", 0.8321, 0.1747, 0.5981], ["N", 0.1652, 0.6755, 0.5793], ["N", 0.3339, 0.0031, 0.5816], ["N", 0.1621, 0.1647, 0.5818], ["N", 0.327, 0.4959, 0.5842], ["N", 0.4878, 0.8255, 0.5862], ["N", 0.5001, 0.3397, 0.5842], ["N", 0.6635, 0.6645, 0.5864], ["N", 0.8301, 0.0044, 0.584], ["N", 0.6605, 0.1649, 0.5836], ["N", 0.8354, 0.4974, 0.587], ["N", 0.9952, 0.8335, 0.5814], ["N", 0.9983, 0.3362, 0.5827], ["Ga", 0.1667, 0.6672, 0.5397], ["Ga", 0.3342, 0.0005, 0.5409], ["Ga", 0.1658, 0.1667, 0.5412], ["Ga", 0.3328, 0.4989, 0.5426], ["Ga", 0.4976, 0.832, 0.5431], ["Ga", 0.5012, 0.3356, 0.5425], ["Ga", 0.6656, 0.6658, 0.5433], ["Ga", 0.833, 0.0013, 0.5424], ["Ga", 0.6661, 0.1668, 0.5424], ["Ga", 0.8339, 0.4991, 0.5433], ["Ga", 0.999, 0.8334, 0.5409], ["Ga", 0.9998, 0.3334, 0.5419], ["N", 0.0, 0.5, 0.5283], ["N", 0.1667, 0.8333, 0.5283], ["N", 0.0, 0.0, 0.5283], ["N", 0.1667, 0.3333, 0.5283], ["N", 0.3333, 0.6667, 0.5283], ["N", 0.3333, 0.1667, 0.5283], ["N", 0.5, 0.5, 0.5283], ["N", 0.6667, 0.8333, 0.5283], ["N", 0.5, 0.0, 0.5283], ["N", 0.6667, 0.3333, 0.5283], ["N", 0.8333, 0.6667, 0.5283], ["N", 0.8333, 0.1667, 0.5283], ["Ga", 0.0, 0.5, 0.4867], ["Ga", 0.1667, 0.8333, 0.4867], ["Ga", 0.0, 0.0, 0.4867], ["Ga", 0.1667, 0.3333, 0.4867], ["Ga", 0.3333, 0.6667, 0.4867], ["Ga", 0.3333, 0.1667, 0.4867], ["Ga", 0.5, 0.5, 0.4867], ["Ga", 0.6667, 0.8333, 0.4867], ["Ga", 0.5, 0.0, 0.4867], ["Ga", 0.6667, 0.3333, 0.4867], ["Ga", 0.8333, 0.6667, 0.4867], ["Ga", 0.8333, 0.1667, 0.4867], ["N", 0.1667, 0.6667, 0.473], ["N", 0.3333, 1.0, 0.473], ["N", 0.1667, 0.1667, 0.473], ["N", 0.3333, 0.5, 0.473], ["N", 0.5, 0.8333, 0.473], ["N", 0.5, 0.3333, 0.473], ["N", 0.6667, 0.6667, 0.473], ["N", 0.8333, 1.0, 0.473], ["N", 0.6667, 0.1667, 0.473], ["N", 0.8333, 0.5, 0.473], ["N", 0.0, 0.8333, 0.473], ["N", 1.0, 0.3333, 0.473], ["Ga", 0.1667, 0.6667, 0.4314], ["Ga", 0.3333, 1.0, 0.4314], ["Ga", 0.1667, 0.1667, 0.4314], ["Ga", 0.3333, 0.5, 0.4314], ["Ga", 0.5, 0.8333, 0.4314], ["Ga", 0.5, 0.3333, 0.4314], ["Ga", 0.6667, 0.6667, 0.4314], ["Ga", 0.8333, 1.0, 0.4314], ["Ga", 0.6667, 0.1667, 0.4314], ["Ga", 0.8333, 0.5, 0.4314], ["Ga", 0.0, 0.8333, 0.4314], ["Ga", 1.0, 0.3333, 0.4314], ["N", 0.0, 0.5, 0.4177], ["N", 0.1667, 0.8333, 0.4177], ["N", 0.0, 0.0, 0.4177], ["N", 0.1667, 0.3333, 0.4177], ["N", 0.3333, 0.6667, 0.4177], ["N", 0.3333, 0.1667, 0.4177], ["N", 0.5, 0.5, 0.4177], ["N", 0.6667, 0.8333, 0.4177], ["N", 0.5, 0.0, 0.4177], ["N", 0.6667, 0.3333, 0.4177], ["N", 0.8333, 0.6667, 0.4177], ["N", 0.8333, 0.1667, 0.4177], ["Ga", 0.0, 0.5, 0.3761], ["Ga", 0.1667, 0.8333, 0.3761], ["Ga", 0.0, 0.0, 0.3761], ["Ga", 0.1667, 0.3333, 0.3761], ["Ga", 0.3333, 0.6667, 0.3761], ["Ga", 0.3333, 0.1667, 0.3761], ["Ga", 0.5, 0.5, 0.3761], ["Ga", 0.6667, 0.8333, 0.3761], ["Ga", 0.5, 0.0, 0.3761], ["Ga", 0.6667, 0.3333, 0.3761], ["Ga", 0.8333, 0.6667, 0.3761], ["Ga", 0.8333, 0.1667, 0.3761], ["N", 0.1667, 0.6667, 0.3625], ["N", 0.3333, 1.0, 0.3625], ["N", 0.1667, 0.1667, 0.3625], ["N", 0.3333, 0.5, 0.3625], ["N", 0.5, 0.8333, 0.3625], ["N", 0.5, 0.3333, 0.3625], ["N", 0.6667, 0.6667, 0.3625], ["N", 0.8333, 1.0, 0.3625], ["N", 0.6667, 0.1667, 0.3625], ["N", 0.8333, 0.5, 0.3625], ["N", 0.0, 0.8333, 0.3625], ["N", 1.0, 0.3333, 0.3625], ["H", 0.3333, 1.0, 0.3408], ["H", 0.1667, 0.1667, 0.3408], ["H", 0.3333, 0.5, 0.3408], ["H", 0.5, 0.8333, 0.3408], ["H", 0.6667, 0.6667, 0.3408], ["H", 0.6667, 0.1667, 0.3408], ["H", 0.8333, 0.5, 0.3408], ["H", 0.0, 0.8333, 0.3408], ["H", 1.0, 0.3333, 0.3408], ["Ga", 0.0029, 0.5009, 0.0041], ["Ga", 0.1647, 0.8273, 0.9998], ["Ga", 0.0078, 0.001, 0.0013], ["Ga", 0.1713, 0.3324, 0.0003], ["Ga", 0.3316, 0.6608, 0.0012], ["Ga", 0.3374, 0.1652, 0.0025], ["Ga", 0.5036, 0.4937, 0.9968], ["Ga", 0.6704, 0.8389, 0.0003], ["Ga", 0.5, 0.9983, 0.0012], ["Ga", 0.6772, 0.3352, 0.9991], ["Ga", 0.8343, 0.6718, 0.9948], ["Ga", 0.8393, 0.1697, 0.0034], ["N", 0.1686, 0.666, 0.0156], ["N", 0.3316, 0.9947, 0.0136], ["N", 0.1719, 0.1672, 0.0154], ["N", 0.3395, 0.4972, 0.0131], ["N", 0.4994, 0.8303, 0.0137], ["N", 0.5086, 0.331, 0.0131], ["N", 0.6673, 0.6681, 0.0116], ["N", 0.8401, 0.0021, 0.014], ["N", 0.6691, 0.1665, 0.0141], ["N", 0.8357, 0.5052, 0.0128], ["N", 0.0004, 0.8309, 0.013], ["N", 0.0079, 0.3366, 0.0153], ["Ga", 0.1674, 0.6674, 0.0563], ["Ga", 0.3324, 0.9987, 0.0553], ["Ga", 0.167, 0.1668, 0.056], ["Ga", 0.3347, 0.4993, 0.0547], ["Ga", 0.4998, 0.8325, 0.0553], ["Ga", 0.5017, 0.334, 0.0549], ["Ga", 0.6668, 0.6663, 0.0538], ["Ga", 0.8343, 0.9997, 0.0556], ["Ga", 0.6664, 0.1673, 0.0556], ["Ga", 0.8326, 0.5016, 0.0548], ["Ga", 0.9993, 0.8319, 0.0546], ["Ga", 0.0021, 0.3341, 0.0563], ["N", 0.0, 0.5, 0.0689], ["N", 0.1667, 0.8333, 0.0689], ["N", 0.0, 0.0, 0.0689], ["N", 0.1667, 0.3333, 0.0689], ["N", 0.3333, 0.6667, 0.0689], ["N", 0.3333, 0.1667, 0.0689], ["N", 0.5, 0.5, 0.0689], ["N", 0.6667, 0.8333, 0.0689], ["N", 0.5, 0.0, 0.0689], ["N", 0.6667, 0.3333, 0.0689], ["N", 0.8333, 0.6667, 0.0689], ["N", 0.8333, 0.1667, 0.0689], ["Ga", 0.0, 0.5, 0.1106], ["Ga", 0.1667, 0.8333, 0.1106], ["Ga", 0.0, 0.0, 0.1106], ["Ga", 0.1667, 0.3333, 0.1106], ["Ga", 0.3333, 0.6667, 0.1106], ["Ga", 0.3333, 0.1667, 0.1106], ["Ga", 0.5, 0.5, 0.1106], ["Ga", 0.6667, 0.8333, 0.1106], ["Ga", 0.5, 0.0, 0.1106], ["Ga", 0.6667, 0.3333, 0.1106], ["Ga", 0.8333, 0.6667, 0.1106], ["Ga", 0.8333, 0.1667, 0.1106], ["N", 0.1667, 0.6667, 0.1242], ["N", 0.3333, 1.0, 0.1242], ["N", 0.1667, 0.1667, 0.1242], ["N", 0.3333, 0.5, 0.1242], ["N", 0.5, 0.8333, 0.1242], ["N", 0.5, 0.3333, 0.1242], ["N", 0.6667, 0.6667, 0.1242], ["N", 0.8333, 1.0, 0.1242], ["N", 0.6667, 0.1667, 0.1242], ["N", 0.8333, 0.5, 0.1242], ["N", 0.0, 0.8333, 0.1242], ["N", 1.0, 0.3333, 0.1242], ["Ga", 0.1667, 0.6667, 0.1658], ["Ga", 0.3333, 1.0, 0.1658], ["Ga", 0.1667, 0.1667, 0.1658], ["Ga", 0.3333, 0.5, 0.1658], ["Ga", 0.5, 0.8333, 0.1658], ["Ga", 0.5, 0.3333, 0.1658], ["Ga", 0.6667, 0.6667, 0.1658], ["Ga", 0.8333, 1.0, 0.1658], ["Ga", 0.6667, 0.1667, 0.1658], ["Ga", 0.8333, 0.5, 0.1658], ["Ga", 0.0, 0.8333, 0.1658], ["Ga", 1.0, 0.3333, 0.1658], ["N", 0.0, 0.5, 0.1795], ["N", 0.1667, 0.8333, 0.1795], ["N", 0.0, 0.0, 0.1795], ["N", 0.1667, 0.3333, 0.1795], ["N", 0.3333, 0.6667, 0.1795], ["N", 0.3333, 0.1667, 0.1795], ["N", 0.5, 0.5, 0.1795], ["N", 0.6667, 0.8333, 0.1795], ["N", 0.5, 0.0, 0.1795], ["N", 0.6667, 0.3333, 0.1795], ["N", 0.8333, 0.6667, 0.1795], ["N", 0.8333, 0.1667, 0.1795], ["Ga", 0.0, 0.5, 0.2211], ["Ga", 0.1667, 0.8333, 0.2211], ["Ga", 0.0, 0.0, 0.2211], ["Ga", 0.1667, 0.3333, 0.2211], ["Ga", 0.3333, 0.6667, 0.2211], ["Ga", 0.3333, 0.1667, 0.2211], ["Ga", 0.5, 0.5, 0.2211], ["Ga", 0.6667, 0.8333, 0.2211], ["Ga", 0.5, 0.0, 0.2211], ["Ga", 0.6667, 0.3333, 0.2211], ["Ga", 0.8333, 0.6667, 0.2211], ["Ga", 0.8333, 0.1667, 0.2211], ["N", 0.1667, 0.6667, 0.2348], ["N", 0.3333, 1.0, 0.2348], ["N", 0.1667, 0.1667, 0.2348], ["N", 0.3333, 0.5, 0.2348], ["N", 0.5, 0.8333, 0.2348], ["N", 0.5, 0.3333, 0.2348], ["N", 0.6667, 0.6667, 0.2348], ["N", 0.8333, 1.0, 0.2348], ["N", 0.6667, 0.1667, 0.2348], ["N", 0.8333, 0.5, 0.2348], ["N", 0.0, 0.8333, 0.2348], ["N", 1.0, 0.3333, 0.2348], ["H", 0.3333, 1.0, 0.2565], ["H", 0.1667, 0.1667, 0.2565], ["H", 0.3333, 0.5, 0.2565], ["H", 0.5, 0.8333, 0.2565], ["H", 0.6667, 0.6667, 0.2565], ["H", 0.6667, 0.1667, 0.2565], ["H", 0.8333, 0.5, 0.2565], ["H", 0.0, 0.8333, 0.2565], ["H", 1.0, 0.3333, 0.2565], ["O", 0.0684, 0.8844, 0.6793], ["Si", 0.9352, 0.5701, 0.7042], ["O", 0.3346, 0.8955, 0.7126], ["O", 0.0236, 0.9194, 0.8831], ["O", 0.0571, 0.6156, 0.6802], ["O", 0.904, 0.0856, 0.8765], ["O", 0.727, 0.3412, 0.9586], ["O", 0.6078, 0.296, 0.638], ["O", 0.1282, 0.1354, 0.7201], ["O", 0.9485, 0.1304, 0.7781], ["O", 0.6846, 0.8346, 0.7714], ["O", 0.1186, 0.7009, 0.8093], ["O", 0.4277, 0.2666, 0.7366], ["La", 0.9525, 0.7172, 0.9134], ["O", 0.1245, 0.4047, 0.7683], ["Si", 0.758, 0.2781, 0.8183], ["O", 0.7225, 0.4023, 0.8136], ["O", 0.9265, 0.8777, 0.7466], ["La", 0.9318, 0.5533, 0.778], ["O", 0.1607, 0.5619, 0.627], ["O", 0.3243, 0.1615, 0.9628], ["Si", 0.1882, 0.1667, 0.9507], ["O", 0.0016, 0.4933, 0.9622], ["O", 0.5017, 0.9996, 0.9625], ["La", 0.0147, 0.3764, 0.664], ["Si", 0.8701, 0.3419, 0.9482], ["La", 0.1559, 0.9451, 0.7331], ["O", 0.1822, 0.5857, 0.8512], ["O", 0.5066, 0.5112, 0.6954], ["O", 0.1391, 0.7707, 0.9619], ["O", 0.4735, 0.581, 0.7621], ["La", 0.3862, 0.9148, 0.8126], ["La", 0.5158, 0.2688, 0.9279], ["O", 0.1098, 0.0818, 0.8294], ["La", 0.7253, 0.6645, 0.7434], ["O", 0.7345, 0.8589, 0.6989], ["O", 0.0011, 0.6606, 0.7334], ["Si", 0.2294, 0.1263, 0.8056], ["O", 0.8106, 0.8364, 0.8469], ["La", 0.6453, 0.0882, 0.8731], ["O", 0.4575, 0.1001, 0.8943], ["Si", 0.1124, 0.6871, 0.8437], ["O", 0.4955, 0.5101, 0.8417], ["La", 0.7401, 0.587, 0.8452], ["O", 0.5011, 0.8901, 0.853], ["O", 0.2442, 0.3984, 0.684], ["Si", 0.0067, 0.2869, 0.789], ["La", 0.9032, 0.0791, 0.929], ["O", 0.136, 0.6383, 0.9162], ["Si", 0.5159, 0.7446, 0.7686], ["O", 0.3018, 0.282, 0.7904], ["La", 0.3087, 0.4914, 0.8114], ["O", 0.9022, 0.327, 0.9157], ["O", 0.2495, 0.3469, 0.8616], ["La", 0.5213, 0.2624, 0.7794], ["O", 0.8694, 0.2135, 0.9654], ["O", 0.0089, 0.9695, 0.6338], ["O", 0.4269, 0.5748, 0.8913], ["O", 0.8262, 0.6905, 0.9566], ["La", 0.1527, 0.1492, 0.669], ["O", 0.8258, 0.2912, 0.8493], ["O", 0.3614, 0.1255, 0.8218], ["O", 0.3268, 0.1523, 0.6323], ["Si", 0.462, 0.1561, 0.6472], ["La", 0.349, 0.7434, 0.8862], ["O", 0.1671, 0.0035, 0.7818], ["La", 0.2538, 0.0981, 0.8713], ["O", 0.4636, 0.501, 0.6407], ["O", 0.0433, 0.0242, 0.9622], ["O", 0.823, 0.2121, 0.6356], ["O", 0.4737, 0.8114, 0.7423], ["La", 0.6079, 0.6542, 0.9278], ["O", 0.8258, 0.6754, 0.7941], ["Si", 0.8826, 0.9257, 0.8752], ["O", 0.1706, 0.2962, 0.9621], ["La", 0.9115, 0.914, 0.7991], ["O", 0.4294, 0.1521, 0.6802], ["O", 0.4249, 0.7337, 0.7966], ["O", 0.8681, 0.3999, 0.705], ["O", 0.7931, 0.8603, 0.905], ["Si", 0.3969, 0.5162, 0.6718], ["La", 0.2795, 0.7809, 0.6692], ["Si", 0.0274, 0.8406, 0.6465], ["O", 0.6819, 0.0562, 0.9215], ["O", 0.12, 0.276, 0.6343], ["La", 0.0409, 0.3507, 0.8696], ["O", 0.226, 0.8416, 0.8564], ["La", 0.6988, 0.6984, 0.667], ["O", 0.8667, 0.308, 0.7913], ["Si", 0.4099, 0.4466, 0.8717], ["O", 0.6184, 0.1298, 0.8157], ["O", 0.1827, 0.1621, 0.9169], ["Si", 0.1535, 0.6395, 0.95], ["Si", 0.4727, 0.9546, 0.7332], ["O", 0.2781, 0.6254, 0.9637], ["O", 0.4439, 0.0207, 0.762], ["O", 0.4756, 0.0161, 0.6376], ["La", 0.7003, 0.0274, 0.6682], ["O", 0.8814, 0.6991, 0.6368], ["O", 0.9637, 0.6254, 0.8594], ["Si", 0.5795, 0.9368, 0.9436], ["O", 0.4832, 0.7965, 0.9264], ["O", 0.6833, 0.8941, 0.962], ["La", 0.2914, 0.3639, 0.7361], ["O", 0.4086, 0.6683, 0.6707], ["O", 0.5148, 0.466, 0.959], ["La", 0.8736, 0.0445, 0.73], ["O", 0.9301, 0.1552, 0.6849], ["O", 0.1571, 0.8331, 0.6318], ["O", 0.6156, 0.0638, 0.7163], ["O", 0.7373, 0.5826, 0.8972], ["O", 0.6774, 0.858, 0.6368], ["O", 0.7988, 0.5889, 0.6969], ["La", 0.6174, 0.3316, 0.7059], ["O", 0.4582, 0.3488, 0.888], ["O", 0.704, 0.4408, 0.7523], ["O", 0.0701, 0.3245, 0.8206]]}, "definitions": "The barrier for holes is the channel's valence edge less the insulator's, and that for electrons is the insulator's conduction edge less the channel's. By our own rule, the glass's valence edge passes over one filled level for every 20 anions, which in oxides usually puts it 0.2 to 0.7 eV under the highest, and with nitrogen can put it further. Its conduction edge passes over up to as many empty levels that are spread over fewer than ten atoms.", "run_times": ["r²SCAN and HSE06 on the channel's crystal (4 atoms): 11 s on 16 vCPUs (Intel Xeon).", "melt, quench and vibrations of the glass with PET-MAD, 6 runs (100 atoms): 1,531 to 2,599 s each on 4 vCPUs (AMD EPYC).", "r²SCAN relaxation of the glass in the DFT code, 6 runs (100 atoms): 172 to 604 s each on 16 vCPUs (AMD EPYC, Intel Xeon).", "levels of the glass in the DFT code, once with HSE06 and twice with dielectric-dependent PBE0, 6 runs (100 atoms): 292 to 605 s each on 16 vCPUs (AMD EPYC, Intel Xeon).", "melt and quench of the insulator on the channel with PET-MAD, 10 runs (285 atoms): 724 to 1,860 s each on 16 vCPUs (AMD EPYC, Intel Xeon).", "r²SCAN relaxation of the stack in the DFT code, 10 runs (375 atoms): 488 to 1,026 s each on 16 vCPUs (AMD EPYC, Intel Xeon)."]}